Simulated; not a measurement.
{"formula": "CaMnGe2O6", "space_group": "C2/c", "property": "magnetic ground state among collinear orders", "method": {"name": "r²SCAN+U (U = 1.7 eV on Mn)", "program": "dft", "known_error": "On oxides and halides with a U in our tests, it told rightly whether a magnet has a net moment or is an antiferromagnet in 158 of 184, missed measured ordered moments by 0.3 μB on average, and gave an order to 10 of 11 that really have none."}, "notes": ["The moments are spins alone, and a site's is that within a sphere whose radius is about 0.4 of its atom's shortest bond.", "In our tests on oxides of divalent Mn or Ni, the gap in r²SCAN with a U was mostly too narrow, by up to 1.8 eV."], "caution": "Some of these results are doubtful; see the notes after them.", "values": {"magnetic_order": "antiferromagnetic", "kind_of_order_is_decided_in_this_method": true, "net_moment_μB_per_formula_unit": 0.0, "site_moments_μB": {"Mn": [4.21, -4.21]}, "list_of_orders": [{"order": "the ground state's order (spins opposed in all of the Mn–Mn pairs at 3.21 Å and all at 5.94 Å)", "energy_meV_per_magnetic_atom": -7.8}, {"order": "spins opposed in all of the Mn–Mn pairs at 3.21 Å and half at 5.94 Å", "energy_meV_per_magnetic_atom": -7.1}, {"order": "spins opposed in all of the Mn–Mn pairs at 3.21 Å and none at 5.94 Å", "energy_meV_per_magnetic_atom": -6.4}, {"order": "spins opposed in half of the Mn–Mn pairs at 3.21 Å and all at 5.94 Å", "energy_meV_per_magnetic_atom": -5.9}, {"order": "parallel spins", "energy_meV_per_magnetic_atom": 0}]}, "structure": {"cell": {"a": 10.289, "b": 9.114, "c": 5.471, "beta": 104.27}, "sites": [["Ca", "4e", 0, 0.1942, 0.25], ["Mn", "4e", 0, 0.5919, 0.25], ["Ge", "8f", 0.2139, 0.0976, 0.7666], ["O", "8f", 0.1131, 0.4038, 0.1426], ["O", "8f", 0.134, 0.2566, 0.6477], ["O", "8f", 0.1432, 0.0323, 0.0166]], "relaxed_in": "r²SCAN+U (U = 1.7 eV on Mn)", "starting_structure": "a calculated one from the Materials Project"}, "ground_state": {"method": "r²SCAN+U", "program": "dft", "energy_above_hull_meV_per_atom": 0}, "notes_on_the_results": {"notes": ["By their coarse meshes of k-points, the list's energies can be several meV off.", "Spins are opposed in all of the Mn–Mn pairs at 3.21 Å. The spins form alternating (001) layers, 2.7 Å apart.", "This is the lowest state found from ten collinear starts. The list's distances and energies, per Mn, are from rougher runs with fewer k-points, on the structure relaxed from parallel spins. With the full k-points, and relaxed only where that promised a gain, this state lies 7.8 meV per Mn below parallel spins. The list leaves out further states, from −5.3 up."]}}